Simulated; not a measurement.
{"formula": "Ce(PO4)Cl", "space_group": "C2/m", "property": "Bader charges", "method": {"name": "r²SCAN, with Bader's analysis of the density", "program": "our DFT code", "known_error": "In our tests on over 100 crystals, our DFT code's and VASP's mean charges of an element differed by 0.01 e in the median, and by about 0.3 e at most, in perchlorates, where our DFT code's match a calculation with all the electrons."}, "notes": ["A Bader charge is not an oxidation state: in a salt it's usually smaller, and in an alloy it also counts how the atoms share the space.", "Our own script averages the atoms' charges, and gives any maximum of the density on a bond between two like atoms of a non-metal or metalloid to those atoms.", "The remaining notes are on the crystal's structure and ground state.", "The gap in r²SCAN is typically 20 to 30% too narrow, by our tests."], "values": {"mean_charges_e": {"Ce": 2.5, "P": 3.89, "O": -1.45, "Cl": -0.57}, "mean_basin_volumes_Å3": {"Ce": 15.6, "P": 2.8, "O": 15.0, "Cl": 27.4}}, "structure": {"cell": {"a": 9.777, "b": 6.92, "c": 6.492, "beta": 104.53}, "sites": [["Ce", "4i", 0.2393, 0, 0.1483], ["P", "4i", 0.3641, 0, 0.7347], ["O", "4i", 0.2868, 0, 0.4998], ["O", "4i", 0.477, 0, 0.2358], ["O", "8j", 0.1844, 0.3254, 0.1493], ["Cl", "4i", 0.0216, 0, 0.7643]], "relaxed_in": "r²SCAN", "starting_structure": "a calculated one from the Alexandria database"}, "ground_state": {"method": "r²SCAN", "program": "our DFT code", "energy_above_hull_meV_per_atom": 0, "magnetic_order": "none"}, "run_times": {"this_property": ["Our DFT code, r²SCAN single point with Bader charges (14 atoms, 192 k-points): 1.9 min on 4 vCPUs (Intel Xeon)."]}}